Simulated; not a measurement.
{"formula": "Y3Mg2Ir3Zn", "space_group": "Amm2", "property": "relaxed structure and formation energy", "method": {"name": "r²SCAN", "program": "our DFT code", "known_error": "On alloys and other crystals with few anions or none in our tests, it missed measured formation enthalpies by 0.05 eV per atom and volumes by 1.5% on average. Its competing phases and elements may have used any of our builds. Put on one zero, their energies agreed within 0.13 meV per atom in nine of ten, but about one magnetic run in fifty ended in another state."}, "notes": ["A learned potential took the relaxation's first steps, and DFT finished it. No distortion of lower symmetry was looked for, except any that an order of spins or orbitals brings, so the crystal may be unstable against one.", "The values with spin–orbit coupling rest on a further run, with no atom moved. All the others leave it out. In our tests on six compounds, our DFT code and VASP differed by 0.01 eV per atom on average in the coupling's effect on the formation energy.", "The hull is built from a list of measured and predicted phases of these elements, in the same method. Most of those were relaxed by a learned potential and then loosely by DFT, which in a few left the potential's cell as it was.", "In our tests the cohesive energies of 22 transition metals missed by 0.4 eV per atom on average, and a compound carries its elements' errors in proportion.", "The states at the Fermi level are averaged over about 0.1 eV.", "A label such as Y1 counts that element's sites, in the structure's order.", "The formation energy is relative to hcp Y (ferromagnetic in r²SCAN, unlike the real metal; the moments lower that metal by about 40 meV per Y atom), hcp Mg, fcc Ir and hcp Zn.", "Our list of phases has no other structure of this formula, so none was compared."], "structure": {"cell": {"a": 4.028, "b": 12.443, "c": 7.146}, "sites": [["Y", "2a", 0, 0, 0], ["Y", "4d", 0, 0.2012, 0.372], ["Mg", "4e", 0.5, 0.1207, 0.7007], ["Ir", "2a", 0, 0, 0.5702], ["Ir", "4e", 0.5, 0.1662, 0.0796], ["Zn", "2b", 0.5, 0, 0.335]], "relaxed_in": "r²SCAN", "before_relaxation": {"source": "a calculated one from the Open Quantum Materials Database", "space_group": "Amm2", "cell": {"a": 4.036, "b": 12.539, "c": 7.192}, "sites": [["Y", "2a", 0, 0, 0], ["Y", "4d", 0, 0.2008, 0.3731], ["Mg", "4e", 0.5, 0.1211, 0.702], ["Ir", "2a", 0, 0, 0.5723], ["Ir", "4e", 0.5, 0.1668, 0.0792], ["Zn", "2b", 0.5, 0, 0.3342]]}}, "values": {"formation_energy_eV_per_atom": -0.716, "energy_above_hull_meV_per_atom": 10, "cohesive_energy_eV_per_atom": 5.01, "band_gap_eV": 0.0, "states_at_fermi_level_per_eV_per_atom": 0.44, "unenhanced_sommerfeld_coefficient_mJ_per_K2_per_mol_of_atoms": 1.05, "density_g_per_cm3": 8.88, "volume_Å3_per_atom": 19.9, "magnetic_order": "none", "formation_energy_with_spin_orbit_eV_per_atom": -0.691, "band_gap_with_spin_orbit_eV": 0.0, "states_at_fermi_level_with_spin_orbit_per_eV_per_atom": 0.47, "dimensions_of_bonding": 3, "is_polar": true, "nearest_neighbours_Å": {"Ir–Zn": 2.62, "Mg–Ir": 2.68, "Y–Ir": 2.88}, "neighbours": {"Y1": "5 Ir (4 at 2.94 and 1 at 3.07 Å), 2 Zn at 3.13 Å, 4 Mg at 3.30 Å and 2 Y at 3.65 Å", "Y2": "5 Ir (1 at 2.88, 2 at 2.93 and 2 at 3.00 Å), 2 Zn at 3.22 Å, 4 Mg (2 at 3.24 and 2 at 3.25 Å) and 1 Y at 3.65 Å", "Mg": "4 Ir (2 at 2.68, 1 at 2.77 and 1 at 2.79 Å), 1 Mg at 3.00 Å, 1 Zn at 3.01 Å and 6 Y (2 at 3.24, 2 at 3.25 and 2 at 3.30 Å)", "Ir1": "2 Zn at 2.62 Å, 4 Mg at 2.68 Å and 3 Y (2 at 2.88 and 1 at 3.07 Å)", "Ir2": "1 Zn at 2.76 Å, 2 Mg at 2.77 and 2.79 Å and 6 Y (2 at 2.93, 2 at 2.94 and 2 at 3.00 Å)", "Zn": "4 Ir (2 at 2.62 and 2 at 2.76 Å), 2 Mg at 3.01 Å and 6 Y (2 at 3.13 and 4 at 3.22 Å)"}, "lowest_mixture_of_other_formulas": [{"formula": "YMgIr", "space_group": "Pnma", "share_of_atoms": 0.667, "formation_energy_eV_per_atom": -0.714, "structure_is_from": "OQMD"}, {"formula": "YIrZn", "space_group": "Pnma", "share_of_atoms": 0.333, "formation_energy_eV_per_atom": -0.75, "structure_is_by_analogy": true}], "energy_above_that_mixture_meV_per_atom": 10}, "notes_on_the_results": {"notes": ["No lower state came from starting with parallel or opposed spins."]}, "run_times": {"relaxation_and_ground_state": ["The learned potential PET-MAD, first guess at the structure, which DFT may not use (9 atoms): 17 s on 4 vCPUs (Intel Xeon).", "Our DFT code, r²SCAN single point, 9 runs (9 atoms): from 13 s (180 k-points, light settings) to 34 s (180 k-points, spin-polarised, light settings) on 4 vCPUs (AMD EPYC), summing to 3.7 min.", "Our DFT code, r²SCAN single point, 3 runs (18 atoms, spin-polarised, light settings): from 19 s (96 k-points) to 24 s (90 k-points) on 16 vCPUs (AMD EPYC), summing to 66 s.", "Our DFT code, r²SCAN relaxation (9 atoms, 224 k-points, 5 steps): 9 s on 16 vCPUs (AMD EPYC).", "Our DFT code, r²SCAN single point with band energies (9 atoms, 240 k-points, bands at 198 k-points): 13 s on 16 vCPUs (AMD EPYC).", "Our DFT code, r²SCAN single point with density of states (9 atoms, 96 k-points, 768-point k-mesh for the density of states): 31 s on 4 vCPUs (AMD EPYC).", "Our DFT code, r²SCAN+SOC single point with density of states (9 atoms, 96 k-points, 768-point k-mesh for the density of states): 28 s on 16 vCPUs (AMD EPYC).", "Together these used 49 vCPU-minutes."]}}